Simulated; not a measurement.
{"material": "amorphous Sb₂₃As₁₇P₉Se₅₁", "family": "selector and phase-change alloys", "design": {"base": "Se", "second": "P", "second_percent": 9, "third": "As", "third_percent": 17, "fourth": "Sb", "fourth_percent": 23}, "nominal_atomic_percent": {"As": 17.0, "P": 9.0, "Sb": 23.0, "Se": 51.0}, "method": "One cell of this glass, which learned potentials quenched from the melt and DFT then relaxed. One cell's values scatter about the glass's. The melts were cooled under a load, which was chosen to bring six trial glasses near their measured densities. So fast a quench leaves more disorder than a real glass has, and the composition may really crystallise or unmix. VASP then calculated the cells in r²SCAN+rVV10 at one k-point, without spin. A cell counts as relaxed if no force is over 0.15 eV/Å. A learned potential proposes how the ions follow a strain or a field, and directions in which it slides are pinned. That can leave one cell's modulus a fifth too high. The moduli are Voigt's averages, an upper bound. Neighbours are counted within 0.4 Å of the sum of their covalent radii but not across four-membered rings, and their means are over the atoms. The mean bond length averages each kind of bond's median. The formation energy is from the elements' crystals and molecules, whose runs had their own cutoff and k-meshes, with no correction. The electrons' responses are plain r²SCAN's. The spectrum is of independent electrons on a finer mesh, with the empty bands raised by HSE06's shift. Tauc's line is fitted where α is 100,000 to 400,000 per cm. The index is at 1550 nm, from that spectrum alone. The index leaves out the defects' absorption, below the Tauc gap or under 0.25 eV in r²SCAN. A nearly gapless cell's index can be a fifth from the others'.", "check_against_measurements": {"summary": "Against measurements on chalcogenide films and glasses, this method's mean error, and its root-mean-square error in a change, were: density 3% low and 4% (32 cases, and 1 with no value); Young's modulus 14% low and 20% (32 cases); index 7% high and 11% (18 cases); dielectric constant κ 4% high and 24% (8 cases, and 2 with no value); Tauc gap 22% low and 29% (27 cases). Over amorphous materials of all sorts, they were 1% high and 2% for 50 bond lengths, and 1% high and 13% for 53 coordination numbers. Between like materials the Tauc gap did no better than predicting no change. There were too few cases to judge dielectric constant κ. No formation energy or thermal conductivity was compared.", "properties": {"density": {"bar": "met", "least_change_taken_as_resolved": "10%"}, "Young's modulus": {"bar": "missed, with an error in a change of 20%, against a bar of 13% and 44% for predicting no change", "least_change_taken_as_resolved": "22%"}, "refractive index": {"bar": "missed, with an error in a change of 11%, against a bar of 3.5% and 22% for predicting no change", "least_change_taken_as_resolved": "13%"}, "mean bond length": {"bar": "missed, with an error in a change of 2.7% among films, against a bar of 2% and 22% for predicting no change", "least_change_taken_as_resolved": "4%"}, "mean coordination number": {"bar": "missed, with an error in a change of 13% (15% among films), against a bar of 10% and 69% for predicting no change", "least_change_taken_as_resolved": "17%"}}, "failed": {"Tauc gap, between like materials": "an error in a change of 29%, against a bar of 9% and 24% for predicting no change"}}, "atoms_in_the_cell": {"As": 17, "P": 9, "Sb": 22, "Se": 50}, "density_g_per_cm3": 4.678, "youngs_modulus_gpa": 16.352, "mean_coordination": 2.531, "mean_bond_length_angstrom": 2.523, "formation_energy_ev_per_atom": -0.073, "static_dielectric_constant": 17.562, "refractive_index": 3.238, "tauc_gap_ev": 1.225, "bulk_modulus_gpa": 14.495, "shear_modulus_gpa": 6.232, "electronic_dielectric_constant": 9.591, "hse06_gap_between_levels_at_gamma_ev": 1.237, "failures": [], "structure_from_the_learned_potential": {"cubic_cell_side_angstrom": 14.234, "positions_angstrom": {"As": [[3.591, 12.446, 11.693], [6.964, 0.883, 12.71], [8.647, 2.293, 1.707], [10.519, 8.305, 7.955], [5.149, 0.981, 3.154], [8.514, 13.215, 2.391], [1.124, 9.877, 13.039], [6.93, 11.978, 11.288], [12.124, 8.987, 6.18], [2.609, 4.652, 12.098], [3.246, 6.924, 12.899], [9.68, 10.886, 13.634], [2.108, 8.425, 11.243], [8.041, 2.648, 9.487], [13.817, 9.908, 7.743], [11.695, 2.943, 9.646], [0.509, 5.045, 10.83]], "P": [[13.161, 7.166, 3.719], [7.258, 10.212, 1.924], [6.532, 1.895, 0.644], [5.529, 9.172, 2.884], [13.471, 7.055, 5.901], [14.146, 11.894, 6.479], [8.34, 10.038, 3.92], [8.943, 8.649, 13.211], [7.527, 0.954, 3.297]], "Sb": [[2.411, 10.235, 3.919], [3.177, 9.704, 0.552], [9.829, 7.344, 1.193], [14.027, 4.139, 7.2], [10.74, 0.373, 13.298], [6.32, 8.884, 12.968], [12.825, 10.973, 1.08], [3.343, 2.827, 1.485], [5.157, 11.349, 8.052], [5.673, 5.414, 3.873], [2.515, 5.544, 5.38], [14.03, 1.806, 12.566], [9.214, 3.569, 5.724], [10.877, 5.594, 12.451], [7.266, 6.251, 8.241], [3.102, 0.921, 11.645], [1.769, 14.035, 7.584], [12.055, 4.029, 2.7], [0.514, 14.19, 0.505], [13.505, 0.518, 4.158], [10.699, 12.238, 8.567], [5.356, 1.12, 7.175]], "Se": [[8.815, 2.118, 11.775], [12.043, 13.54, 1.247], [4.649, 2.378, 5.011], [8.623, 4.92, 10.034], [6.279, 9.709, 4.98], [9.893, 7.882, 11.369], [0.084, 5.274, 3.135], [6.534, 7.248, 2.189], [5.517, 3.884, 0.411], [14.215, 7.303, 11.378], [9.976, 1.798, 8.285], [1.434, 4.011, 14.092], [6.787, 13.087, 9.128], [3.033, 11.611, 9.483], [8.872, 12.153, 4.523], [3.361, 0.482, 14.232], [14.183, 11.129, 4.332], [11.922, 10.502, 12.938], [11.894, 2.684, 13.787], [4.689, 6.927, 5.789], [12.137, 6.79, 0.158], [12.126, 12.899, 6.379], [9.331, 12.021, 11.44], [8.381, 1.068, 5.355], [4.036, 13.074, 6.287], [2.899, 11.899, 1.949], [12.603, 10.816, 9.567], [0.325, 1.966, 2.239], [13.627, 1.934, 8.653], [1.392, 7.854, 5.888], [1.626, 5.251, 8.728], [6.57, 9.725, 10.501], [9.236, 10.333, 7.569], [11.882, 4.989, 8.378], [10.87, 9.865, 2.253], [9.067, 6.983, 6.52], [8.648, 4.233, 3.131], [11.081, 6.199, 3.882], [5.406, 2.079, 11.376], [1.549, 8.533, 2.19], [12.401, 14.158, 11.416], [3.285, 5.489, 2.827], [5.502, 6.627, 12.029], [6.377, 12.307, 1.798], [3.297, 1.864, 8.51], [12.019, 2.583, 4.927], [8.865, 5.19, 13.966], [6.821, 4.103, 6.851], [1.393, 1.238, 5.466], [1.27, 12.128, 12.196]]}}, "structure_relaxed_by_dft": {"cubic_cell_side_angstrom": 14.266, "positions_angstrom": {"As": [[3.596, 12.41, 11.748], [7.049, 0.838, 12.677], [8.787, 2.261, 1.623], [10.67, 8.471, 8.013], [5.232, 0.966, 3.37], [8.455, 13.176, 2.389], [1.087, 9.884, 13.04], [6.834, 11.989, 11.149], [12.184, 9.077, 6.13], [2.687, 4.656, 12.108], [3.149, 6.929, 13.057], [9.545, 11.054, 13.695], [2.136, 8.407, 11.272], [7.545, 2.579, 8.768], [13.918, 9.983, 7.661], [11.342, 3.078, 9.487], [0.519, 4.99, 10.893]], "P": [[13.118, 7.228, 3.689], [7.134, 10.203, 2.004], [6.684, 1.804, 0.59], [5.501, 9.108, 3.086], [13.394, 7.036, 5.874], [14.16, 12.029, 6.502], [8.346, 10.024, 3.933], [8.833, 8.8, 13.272], [7.573, 0.972, 3.186]], "Sb": [[2.461, 10.231, 4.009], [3.109, 9.646, 0.58], [9.834, 7.451, 1.2], [14.037, 3.941, 7.252], [10.559, 0.594, 13.207], [6.254, 9.141, 12.962], [12.793, 10.91, 1.105], [3.435, 2.602, 1.499], [4.943, 11.287, 7.955], [5.77, 5.452, 4.133], [2.486, 5.487, 5.461], [13.996, 1.668, 12.562], [9.378, 3.51, 5.565], [10.883, 5.89, 12.348], [7.685, 6.412, 8.717], [3.266, 0.888, 11.735], [1.948, 14.128, 7.604], [12.061, 4.103, 2.59], [0.362, 14.231, 0.648], [13.575, 0.607, 4.266], [10.839, 12.357, 8.583], [5.868, 0.991, 7.133]], "Se": [[8.911, 1.916, 11.648], [12.203, 13.479, 1.402], [5.04, 2.527, 5.125], [9.021, 4.829, 10.146], [6.372, 9.568, 5.146], [9.751, 8.16, 11.377], [0.029, 5.382, 3.008], [6.58, 7.254, 2.328], [5.606, 3.752, 0.479], [0.003, 7.288, 11.358], [9.771, 1.813, 7.976], [1.599, 3.884, 14.089], [6.753, 13.005, 8.923], [2.922, 11.656, 9.548], [8.759, 12.151, 4.565], [3.632, 0.36, 14.262], [0.081, 11.376, 4.326], [11.774, 10.64, 12.986], [11.949, 2.811, 13.67], [4.609, 6.891, 6.016], [12.145, 7.1, 0.123], [12.027, 12.774, 6.237], [9.239, 12.125, 11.478], [8.574, 1.043, 5.206], [3.673, 12.729, 6.159], [2.931, 11.837, 1.975], [12.749, 10.867, 9.524], [0.186, 2.061, 2.261], [13.36, 1.867, 8.69], [1.287, 7.789, 5.905], [1.661, 4.974, 8.807], [6.535, 9.698, 10.426], [9.292, 10.442, 7.722], [11.879, 5.043, 8.231], [10.797, 9.949, 2.352], [9.185, 7.134, 6.684], [8.623, 4.213, 2.987], [11.022, 6.276, 3.782], [5.525, 2.099, 11.38], [1.553, 8.497, 2.285], [12.324, 14.168, 11.462], [3.426, 5.351, 2.996], [5.507, 6.728, 12.46], [6.255, 12.309, 1.957], [3.726, 1.62, 8.496], [12.019, 2.772, 4.927], [8.996, 5.288, 13.942], [6.898, 4.327, 7.21], [1.504, 1.344, 5.447], [1.236, 12.164, 12.298]]}}, "run_times": ["melt and quench on a learned NEP in LAMMPS, and an anneal on PET-MAD-S 1.6, 6 runs (98 to 102 atoms): 790 to 1,196 s each on 4 vCPUs (AMD EPYC, Intel Xeon).", "r²SCAN+rVV10 relaxation in VASP, 6 runs (98 to 102 atoms): 474 to 1,208 s each on 16 vCPUs (AMD EPYC).", "r²SCAN response to a field in VASP, 3 runs (98 to 102 atoms): 988 to 2,747 s each on 16 vCPUs (AMD EPYC, Intel Xeon).", "r²SCAN+rVV10 force constants in VASP, 3 runs (98 to 102 atoms): 450 to 647 s each on 16 vCPUs (AMD EPYC).", "r²SCAN+rVV10 elastic constants in VASP, 6 runs (98 to 102 atoms): 933 to 1,231 s each on 16 vCPUs (AMD EPYC).", "HSE06 levels in VASP, 4 runs (98 to 102 atoms): 139 to 234 s each on 16 vCPUs (AMD EPYC).", "r²SCAN optical spectrum in VASP, 4 runs (98 to 102 atoms): 468 to 942 s each on 16 vCPUs (AMD EPYC).", "r²SCAN response to a field in VASP, with no result: 127 s on 16 vCPUs (AMD EPYC)."]}